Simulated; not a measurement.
{"property": "capture of carriers at a defect's level", "host": "Hf₀.₅Zr₀.₅O₂ in hafnia's polar orthorhombic form, with Hf and Zr in alternate (001) planes", "formula": "HfZrO4", "space_group": "Pc", "defect": "La on a site of Zr next to Sr on a site of Hf", "symbol": "La_Zr–Sr_Hf", "level": "(+1/0)", "series": ["Capture at the levels of La_Zr–Sr_Hf in Hf₀.₅Zr₀.₅O₂ in hafnia's polar orthorhombic form, with Hf and Zr in alternate (001) planes", "Capture at the (+1/0) level of La_Zr in Hf₀.₅Zr₀.₅O₂ in hafnia's polar orthorhombic form, with Hf and Zr in alternate (001) planes, alone and with a neighbouring defect", "Capture at the (+1/0) level of Sr_Hf in Hf₀.₅Zr₀.₅O₂ in hafnia's polar orthorhombic form, with Hf and Zr in alternate (001) planes, alone and with a neighbouring defect"], "method": "Every value is calculated by DFT, and not measured, in our plane-wave PAW DFT code. Each is under its method's name: the screened hybrid HSE06; DD-r²SCAN, which is r²SCAN with a share of 1/ε∞ = 0.205 of unscreened exact exchange; the middle-range hybrid HISS; or plain r²SCAN, whose gap is too narrow. The cell has 144 sites, on r²SCAN's lattice, with one mean-value k-point and smooth cutoffs centred on 510 eV (HSE06 and HISS) and 540 eV (DD-r²SCAN and r²SCAN). Each charge's start came from a search of many sites, shapes and spins in r²SCAN and HSE06, on an earlier build. HSE06 relaxed those starts. To find two states that a downhill path joins, one charge's structure is then given the other charge and relaxed. Each method relaxed both states at those spins, and followed each along the line through the minima, with closed shells kept unpolarised. Lower electronic states were searched for at both minima's structures, and not at the other points. The points take a looser SCF tolerance than the default, which moved a test's energy by under 0.2 meV. Where the carrier leaves its orbital on the defect, the difference of the two curves is extended as a straight line. Levels have Kumagai and Oba's correction (Phys. Rev. B 89, 195205), and count from that method's own band edges. The ions beyond the cell are added, as a second vibration that a point charge displaces, to the relaxation energies, Huang–Rhys factors, light, barriers and cross-sections. Cross-sections follow Alkauskas, Yan and Van de Walle (Phys. Rev. B 90, 075202), on each method's anharmonic curves. All take HSE06's electron–phonon coupling with the bands within 26 meV of the edge, uncorrected for the cell's charge, and a point charge's Sommerfeld factor at HSE06's harmonic mean mass. That analysis is by our own code. There is no spin–orbit coupling, dispersion term, vibrational entropy or narrowing of the gap by vibrations.", "lab_check": {"result": "This kind missed most of the marks that were set before it was compared with measurements. Only its levels passed. The figures are HSE06's, mostly for Si, Ge and GaN, and no gate oxide or silicon nitride was checked.", "levels": "Passed in HSE06 and DD-r²SCAN, and missed in the other two. 55 of 57 were found, and missed by 0.13 eV on average (10% of the gap), and by up to 0.67. DD-r²SCAN's missed by 0.13, HISS's by 0.18 and r²SCAN's by 0.28. Differences within a host missed by 0.14 eV, which is 90% of their mean size, though those over 0.2 eV had the right sign in 93% of pairs. The only three in oxides (Ga₂O₃ and ZnO) were all about 0.4 eV too shallow (34 to 71% of their depth). HSE06's gaps of GaN and AlN are 8% too narrow, and the other hybrids' 5 to 16% too wide. Oxides' gaps may be further off.", "relaxation_energies": "Missed. 20 were too large by 0.17 eV on average (53% of the measured mean), as an offset and not a factor, and the other hybrids' were larger still. In GaN about 0.07 eV of that comes from how the measured ones are defined. Changes within a host were good to 28%, and those over 0.1 eV had the right sign in 96% of pairs. Ten phonon energies were 37% too low, largely as they leave out the ions beyond the cell.", "light": "Missed. All 16 energies were too low, by 0.45 eV on average (17%; DD-r²SCAN's missed by 12% and HISS's by 11%) and by up to 1.3 in ZnO, though changes over 0.2 eV within a host all had the right sign. Ten widths in GaN were within 11% on average, but their order was unreliable.", "cross_sections": "Missed badly. 30 of 44 got a value. The 16 that release under three times their relaxation energy were off by a median factor of 10, and by up to 10⁵. The other 14 were off by a median factor of about 6,000, and by up to 10¹⁰ or more, nearly all too low, as were all 7 at attractive centres.", "barriers": "Missed. The cross-sections' own had a value for only 11, which missed by 0.02 eV on average, or as much as their size. Of the 16 classical barriers on the curves, 8 were under 0.1 eV, and the rest were 0.12 to 2.3 eV. So a high barrier or a small cross-section here doesn't show that the real capture is slow."}, "known_error": "A random sample, of 69 levels of 25 defects, was repeated in HSE06 in a cell about twice as large, at one k-point. In gaps over 2 eV the levels moved by 0.3% of the gap on average, the relaxation energies by 1.5% of their mean and the barriers by 5% of theirs. In narrower gaps those were 1.3%, 7% and 27%, the last mostly in a few cases. Cross-sections typically moved under twofold, but at worst by over 10⁵ (in Ge). By the later, fuller set of those repeats, about one in nine distances between the minima, and one in seven Huang–Rhys factors, moved by 10% or more. Searching 26 crossings in all coordinates changed their barriers by about 20% of their mean, and lowered 5 by over 0.1 eV. In a small cell, VASP's HSE06 repeated 172 sums of the two relaxation energies to 0.3% of their mean in the wider gaps, and to 0.5% in the narrower. In one more it ended in another electronic state, and was 55% higher. A barrier that rests on an extended curve is rough. Searching 61 defects again, with three times the random moves, found a lower state at 7 of their 183 stable charges (4%).", "definitions": "Q is the mass-weighted distance along the straight line from the higher charge's minimum (x = 0) to the lower's (x = 1). A charge's relaxation energy is its energy at the other's structure above its own minimum. Its phonon energy is from the cell's curvature along Q about that minimum, and its Huang–Rhys factor counts the phonons in its relaxation. A barrier on the curves is the least classical energy at which the two states meet, with the carrier at its band's edge. Tunnelling or a crossing off the line can make a real activation energy far lower, and a repulsive centre's field adds to it. Marcus's is (released − λ)²/4λ, for the mean relaxation energy λ, where the two are within twofold. A capture is inverted if it releases more than the final charge's relaxation energy. Light's energies are vertical ones, between the level and that band's edge. They're given where they lie in the gap and both charges keep the carrier on the defect, and don't show that it glows. A width is at half height, for a Gaussian. It takes one vibration along the line for all those in the cell, and so is narrower than they would give wherever soft and stiff ones both take part. A cross-section is for direct capture by many phonons alone, into one final structure, and is the coefficient over √(3kT/m), with the density-of-states mass. It leaves out capture through excited or hydrogen-like states, other vibrations, Auger capture and light, so a real one can be far larger. The carrier is taken to be in its band, though many oxides trap holes by themselves. A host's atom between the sites, with an empty site beside it, has sometimes just swung aside by about 1 Å, with its bonds whole. A small v is a vacancy.", "notes_with_values_in_HSE06_unless_they_name_another_method": ["In this host HSE06 traps a hole with no defect, about 0.35 eV from its band's edge. So a defect binds one only by as much as its level is deeper than that.", "Some of these results are doubtful; see the notes after them."], "band_gap_eV": {"HSE06": 5.62, "DD-r²SCAN": 6.33, "HISS": 6.49, "r²SCAN": 4.47}, "level_above_valence_band_eV": {"HSE06": 0.63, "DD-r²SCAN": 1.0, "HISS": 1.09, "r²SCAN": 0.02}, "distance_between_the_minima_u½Å": {"HSE06": 2.73, "DD-r²SCAN": 2.8, "HISS": 2.81, "r²SCAN": 2.39}, "longest_move_of_an_atom_Å": {"HSE06": 0.19, "DD-r²SCAN": 0.19, "HISS": 0.21, "r²SCAN": 0.16}, "part_of_each_relaxation_energy_from_ions_beyond_the_cell_eV": 0.29, "states": [{"charge": 1, "net_spin_μB": 2, "structure_in_HSE06": "One Sr lies on a 7-fold site of Hf, with 8 O at 2.31 to 3.11 Å. One La lies on a 7-fold site of Zr, with 8 O at 2.30 to 2.88 Å. Those two atoms are 3.67 Å apart. Of the host's other atoms, these have drawn together: Zr–O from 3.23 to 2.60 Å and O–O from 2.72 to 1.45 Å.", "relaxation_is_a_rough_one_from_an_extended_curve_in": "HSE06, DD-r²SCAN and r²SCAN", "relaxation_energy_eV": {"HSE06": 1.09, "DD-r²SCAN": 1.18, "HISS": 1.31, "r²SCAN": 0.73}, "phonon_energy_meV": {"HSE06": 33, "DD-r²SCAN": 34, "HISS": 36, "r²SCAN": 28}, "Huang_Rhys_factor": {"HSE06": 28.0, "DD-r²SCAN": 30.0, "HISS": 32.0, "r²SCAN": 20.0}}, {"charge": 0, "net_spin_μB": 1, "structure_in_HSE06": "One Sr lies on a 7-fold site of Hf, with 8 O at 2.31 to 3.11 Å. One La lies on a 7-fold site of Zr, with 8 O at 2.20 to 2.91 Å. Those two atoms are 3.66 Å apart. Of the host's other atoms, these have drawn together: Zr–O from 3.23 to 2.58 Å and O–O from 2.72 to 1.45 Å.", "relaxation_energy_eV": {"HSE06": 1.54, "DD-r²SCAN": 1.58, "HISS": 1.71, "r²SCAN": 0.97}, "phonon_energy_meV": {"HSE06": 37, "DD-r²SCAN": 37, "HISS": 38, "r²SCAN": 36}, "Huang_Rhys_factor": {"HSE06": 37.0, "DD-r²SCAN": 39.0, "HISS": 41.0, "r²SCAN": 23.0}}], "electron_capture": {"reaction": "La_Zr–Sr_Hf(+1) + e⁻ → La_Zr–Sr_Hf(0)", "centre": "attractive", "energy_released_eV": {"HSE06": 4.99, "DD-r²SCAN": 5.33, "HISS": 5.4, "r²SCAN": 4.45}, "barrier_rests_on_an_extended_curve_in": "HSE06, DD-r²SCAN, HISS and r²SCAN", "barrier_on_the_curves_eV": {"r²SCAN": "over 2.5"}, "Marcus's_barrier_eV": {"HSE06": "over 2.5", "DD-r²SCAN": "over 2.5", "HISS": "over 2.5", "r²SCAN": "over 2.5"}, "emitted_light_eV": {"HSE06": 3.45, "DD-r²SCAN": 3.75, "HISS": 3.7, "r²SCAN": 3.48}, "its_width_at_0_K_eV": {"HSE06": 0.65, "DD-r²SCAN": 0.66, "HISS": 0.69}, "doubts_on_the_cross_section": "In HSE06 the capture releases over three times its relaxation energy, where one vibration gives far too little, and other routes usually take over. An attractive centre often captures much faster through its hydrogen-like states.", "direct_multiphonon_cross_section_at_300_K_cm²": {"HSE06": "under 1e-24", "DD-r²SCAN": "under 1e-24", "HISS": "under 1e-24", "r²SCAN": "under 1e-24"}, "in_HSE06": {"coupling_eV_per_u½Å": 0.018, "coupling_taken_at": "La_Zr–Sr_Hf(+1)", "Sommerfeld_factor_at_300_K": 9.2}}, "hole_capture": {"reaction": "La_Zr–Sr_Hf(0) + h⁺ → La_Zr–Sr_Hf(+1)", "centre": "neutral", "energy_released_eV": {"HSE06": 0.63, "DD-r²SCAN": 1.0, "HISS": 1.09, "r²SCAN": 0.02}, "barrier_rests_on_an_extended_curve_in": "HSE06, DD-r²SCAN and r²SCAN", "barrier_on_the_curves_eV": {"HSE06": 0.06, "DD-r²SCAN": 0.01, "HISS": 0.01}, "Marcus's_barrier_eV": {"HSE06": 0.09, "DD-r²SCAN": 0.03, "HISS": 0.03, "r²SCAN": 0.21}, "absorbed_light_that_frees_the_carrier_eV": {"HSE06": 2.17, "DD-r²SCAN": 2.58, "HISS": 2.8, "r²SCAN": 0.99}, "direct_multiphonon_cross_section_at_300_K_cm²": {"HSE06": 1.2e-15, "DD-r²SCAN": 8.1e-15, "HISS": 7.3e-15, "r²SCAN": 4.7e-18}, "its_range_among_the_hybrids_in_decades": 0.8, "in_HSE06": {"coupling_eV_per_u½Å": 0.021, "coupling_taken_at": "La_Zr–Sr_Hf(+1)", "Sommerfeld_factor_at_300_K": 1.0, "coefficient_at_300_K_cm³_per_s": 9.1e-09, "cross_section_cm²": {"150 K": 1.1e-15, "450 K": 1.4e-15}, "its_activation_energy_near_300_K_eV": 0.01}}, "agreement_between_methods": {"the_level_lies": {"in the gap's lower half": "HSE06, DD-r²SCAN, HISS and r²SCAN"}, "the_lower_barrier_on_the_curves_is": {"the hole's": "HSE06, DD-r²SCAN, HISS and r²SCAN"}, "the_electron's_capture_is": {"inverted": "HSE06, DD-r²SCAN, HISS and r²SCAN"}, "the_hole's_capture_is": {"not inverted": "HSE06, DD-r²SCAN, HISS and r²SCAN"}, "range_of_λ_among_the_hybrids_as_percent_of_its_mean": 14}, "atoms_in_HSE06": {"orbital_that_takes_the_carrier": "By Löwdin's projections at x = 0.5 and one k-point, which can make like atoms differ, it has 44% on O3 (mostly p), 28% on O15 (mostly p) and 6% on La1 (mostly d), and 9% on the half of the atoms that is furthest from the defect.", "bonds_and_near_distances_that_change_most_Å_from_+1_to_0": ["O3–O15 2.07 → 2.39", "Hf2–O15 2.183 → 2.053", "O3–La1 2.306 → 2.198", "O18–Hf1 2.145 → 2.232", "Zr1–O14 2.057 → 2.141", "Hf1–O3 2.109 → 2.029", "Zr1–O3 2.156 → 2.085"], "columns": "atom | place at x = 0, in Å from the defect's middle | move to x = 1, in Å | moments at x = 0 and 1, in μB | Bader charges likewise", "nearest_atoms": ["Sr1 | 0.11 -1.29 1.30 | -0.01 0.01 -0.01 | 0.00 0.00 | 1.60 1.60", "La1 | -0.11 1.29 -1.30 | 0.00 0.03 0.01 | 0.07 0.02 | 2.21 2.19", "O1 | 1.28 2.49 0.07 | 0.01 0.01 0.02 | 0.01 0.01 | -1.38 -1.38", "O2 | -1.37 -2.44 2.65 | 0.00 0.00 0.00 | 0.00 0.00 | -1.37 -1.37", "O3 | 0.66 -0.76 -2.02 | 0.01 0.18 -0.05 | 0.51 0.00 | -1.03 -1.36", "O4 | -1.33 2.79 -2.61 | -0.01 0.02 -0.01 | 0.01 0.00 | -1.39 -1.39", "O6 | 1.50 2.44 -2.62 | 0.02 0.03 0.00 | 0.00 0.00 | -1.38 -1.38", "O7 | -1.57 0.08 0.29 | -0.02 0.01 -0.01 | 0.00 0.00 | -0.78 -0.78", "O8 | 0.77 -0.26 3.36 | 0.00 0.00 -0.01 | 0.00 0.00 | -1.34 -1.34", "O9 | -1.40 2.79 0.08 | -0.02 0.04 0.02 | 0.01 0.00 | -1.38 -1.38", "O10 | 1.48 -2.77 2.64 | 0.00 0.00 -0.01 | 0.00 0.00 | -1.37 -1.37", "O11 | 1.39 -2.84 -0.07 | -0.03 0.01 -0.01 | 0.00 0.00 | -1.39 -1.39", "O12 | -1.55 -2.54 -0.09 | 0.01 -0.01 -0.01 | 0.00 0.00 | -1.36 -1.36", "O13 | -0.73 0.39 -4.46 | -0.01 -0.01 -0.03 | 0.02 0.01 | -1.37 -1.38", "Zr1 | 2.58 -1.34 -1.21 | -0.12 -0.03 -0.10 | 0.00 0.00 | 2.75 2.75", "Hf1 | 0.11 -1.38 -3.96 | 0.06 0.01 0.09 | 0.00 0.00 | 2.76 2.76", "O14 | 3.91 -2.29 0.03 | -0.03 0.02 -0.03 | 0.00 0.00 | -1.38 -1.39", "O15 | 1.39 -2.63 -2.57 | 0.02 -0.17 -0.05 | 0.35 0.00 | -1.15 -1.38", "O16 | 1.95 -5.43 0.58 | 0.00 0.01 -0.01 | 0.00 0.00 | -1.38 -1.38", "O17 | -3.40 -0.30 -4.64 | -0.01 0.01 0.00 | 0.00 0.00 | -1.37 -1.37", "O18 | -1.42 -2.33 -5.13 | 0.00 -0.01 0.02 | 0.00 0.00 | -1.39 -1.39", "Hf2 | 2.82 -3.69 -3.82 | -0.02 0.00 0.00 | 0.02 0.00 | 2.77 2.77"]}, "curves_in_HSE06": {"columns": "x | Q in u½Å | the cell's energy in eV above its own minimum, of La_Zr–Sr_Hf(+1) | of La_Zr–Sr_Hf(0). Brackets mark a point that the curve leaves out, as one charge's electrons are changing their state there or before it, and a dash one that wasn't obtained.", "points": ["-1.44 | -3.94 | 2.615 | –", "-1.09 | -2.98 | 1.420 | –", "-0.74 | -2.02 | 0.620 | –", "-0.39 | -1.06 | 0.161 | (1.363)", "0.00 | 0.00 | 0.000 | 1.251", "0.25 | 0.68 | 0.059 | 0.696", "0.50 | 1.37 | 0.223 | 0.306", "0.75 | 2.05 | 0.465 | 0.076", "1.00 | 2.73 | (0.690) | 0.000", "1.34 | 3.66 | (0.824) | 0.138", "1.71 | 4.66 | (1.268) | 0.598", "2.48 | 6.77 | (3.223) | 2.600"]}, "host_crystal": {"primitive_cell_Å": ["0.0000 5.0511 0.0000", "-0.0077 0.0000 5.0781", "5.2654 0.0000 -0.0080"], "supercell_matrix": [[-2, 1, -1], [1, -2, -1], [-1, -2, 1]], "nearest_image_Å": 12.5, "means_over_directions_in_r²SCAN": {"optical_permittivity": 4.88, "static_permittivity": 23.6, "mean_longitudinal_optical_phonon_meV": 83}, "masses_of_one_band_and_valley_in_HSE06": {"electron": {"density_of_states": 1.8, "harmonic_mean": 1.8}, "hole": {"density_of_states": 2.5, "harmonic_mean": 1.7}}}, "notes_on_the_results": {"notes_with_values_in_HSE06_unless_they_name_another_method": ["The search for starts, in HSE06 or r²SCAN, met a state well under its own lowest La_Zr–Sr_Hf(+1), at this charge or another, in which the host had rearranged further or another defect had formed. That state wasn't taken as a start.", "In r²SCAN the carrier changes its orbital on the defect between the minima. The curves keep to one orbital, so barriers beyond that change are less sure.", "With no defect, this host traps two holes in HSE06 as an O–O bond, and this level is little deeper than that, if at all. "]}, "run_times": ["HSE06 relaxation and search for lower electronic states in our DFT code, 3 runs (144 atoms): 39 to 50 s each on one H100.", "HSE06 in our DFT code: both charges' relaxations, the points of both curves, and the searches for lower electronic states (144 atoms): 299 s on one H100.", "HSE06 relaxation of the perfect supercell, and band edges in the primitive cell, in our DFT code (144 atoms): 24 s on one H200.", "HSE06 electron–phonon couplings with the band edges in our DFT code (144 atoms): 177 s on one H100.", "DD-r²SCAN in our DFT code: both charges' relaxations, the points of both curves, and the searches for lower electronic states (144 atoms): 328 s on one H100.", "DD-r²SCAN relaxation of the perfect supercell, and band edges in the primitive cell, in our DFT code (144 atoms): 24 s on one H200.", "HISS in our DFT code: both charges' relaxations, the points of both curves, and the searches for lower electronic states (144 atoms): 340 s on one H100.", "HISS relaxation of the perfect supercell, and band edges in the primitive cell, in our DFT code (144 atoms): 34 s on one H200.", "r²SCAN in our DFT code: both charges' relaxations, the points of both curves, and the searches for lower electronic states (144 atoms): 1,240 s on 32 vCPUs (Intel Xeon 6975P-C).", "r²SCAN relaxation of the perfect supercell, and band edges in the primitive cell, in our DFT code (144 atoms): 17 s on 32 vCPUs (AMD EPYC)."]}